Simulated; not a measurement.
{"formula": "CoRh4Pt5", "space_group": "Pmmm", "property": "plasma frequency and Fermi velocity", "method": {"name": "r²SCAN", "program": "The DFT code and BoltzTraP2 26.3.1", "known_error": "In our tests on 28 metals, its plasma frequencies missed the measured ones by 13% in the median and were mostly too high, most of all in the magnets Fe and FeSn, at 1.7 and 2.6 times the measured."}, "notes": ["The sums over the Fermi surface are at 300 K, without spin–orbit coupling. The plasma frequency is Drude's, unscreened. All electrons are taken to have one mean free path λ, which isn't calculated. Correlations that make electrons heavier are left out.", "These are the figures of the magnetic order that is given, and can change much with that order.", "The remaining notes are on the crystal's structure and ground state.", "r²SCAN puts the magnetic metals Cr, Fe and Co too low in energy beside many of their compounds, so one that has been made can seem unstable, most of all where that element is among its competing phases.", "The magnetic orders were compared without spin–orbit coupling, which is strong on Rh, and can change which is lowest.", "r²SCAN can give a metal moments that are too large, or that the real one lacks, and can choose the wrong order."], "caution": "Some of these results are doubtful; see the notes after them.", "structure": {"cell": {"a": 2.723, "b": 3.869, "c": 13.623}, "sites": [["Co", "1a", 0, 0, 0], ["Rh", "2q", 0, 0, 0.1973], ["Rh", "2q", 0, 0, 0.3994], ["Pt", "1h", 0.5, 0.5, 0.5], ["Pt", "2t", 0.5, 0.5, 0.0964], ["Pt", "2t", 0.5, 0.5, 0.2972]], "relaxed_in": "r²SCAN", "starting_structure": "a calculated one from the Alexandria database"}, "values": {"plasma_frequency_eV": 4.26, "rms_fermi_velocity_1e5_m_per_s": 2.64, "resistivity_times_mean_free_path_1e-16_ohm_m2": 8.27, "lowest_plasma_frequency_eV": 2.87, "highest_plasma_frequency_eV": 5.8, "resistivity_times_mean_free_path_along_best_axis_1e-16_ohm_m2": 4.85, "resistivity_times_mean_free_path_along_worst_axis_1e-16_ohm_m2": 17.9}, "ground_state": {"method": "r²SCAN", "program": "dft", "energy_above_hull_meV_per_atom": 27, "magnetic_order": "antiferromagnetic"}, "notes_on_the_results": {"notes": ["The plasma frequency is 5.80 eV along a, 3.54 along b and 2.87 along c, with a root mean square of 4.26. On their own k-mesh, these sums have 1.43 states per eV and atom at the Fermi level.", "The resistivity times λ is 4.85 × 10⁻¹⁶ Ω m² along a, 9.93 along b and 17.9 along c, with a harmonic mean of 8.27.", "A check of the slopes at some points suggests that the interpolation makes the plasma frequency about 5% too low."]}, "run_times": {"this_property": ["r²SCAN single point with band energies, 124 runs (20 atoms, 308 k-points, spin-polarised): from 81 s (bands at 160 k-points) to 4.5 min (bands at 209 k-points) on 16 vCPUs, summing to 4.3 h.", "BoltzTraP2, band interpolation and Boltzmann transport, 5 runs (20 atoms): from 7 s (78 bands, 80 irreducible k-points) to 63 s (76 bands, 2,427 irreducible k-points) on 4 vCPUs (Intel Xeon), summing to 1.8 min.", "BoltzTraP2, band interpolation and Boltzmann transport (20 atoms, 76 bands, 6,392 irreducible k-points): 3.3 min on 32 vCPUs (Intel Xeon).", "Together these used 70 vCPU-hours."]}}